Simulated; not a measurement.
{"formula": "Ag14ZnSi", "space_group": "Amm2", "property": "electric field gradients and quadrupole couplings", "method": {"name": "r²SCAN", "program": "dft", "known_error": "In our tests on 74 crystals, 83 quadrupole couplings of various elements lay typically 10% from the measured ones, and within 25% four times in five, though small ones can be far off."}, "notes": ["The gradients are for atoms at rest. Vzz is the tensor's principal value of largest size. A coupling is the size of eQVzz/h, for the isotope's tabulated quadrupole moment Q (Stone, IAEA, INDC(NDS)-0833, 2021). A site's number counts its element's sites in the structure's order."], "caution": "Some of these results are doubtful; see the notes after them.", "values": {"sites": {"Ag1": {"Vzz_1e21_V_per_m2": null}, "Ag2": {"Vzz_1e21_V_per_m2": null}, "Ag3": {"Vzz_1e21_V_per_m2": null}, "Ag4": {"Vzz_1e21_V_per_m2": null}, "Ag5": {"Vzz_1e21_V_per_m2": null}, "Ag6": {"Vzz_1e21_V_per_m2": 1.42, "asymmetry": 0.32}, "Ag7": {"Vzz_1e21_V_per_m2": null}, "Zn": {"Vzz_1e21_V_per_m2": 1.2, "asymmetry": 0.25, "Vzz_axis": "along b (towards a neighbouring Si)", "isotope": "67Zn", "quadrupole_coupling_size_MHz": 3.53, "highest_NQR_line_MHz": 1.05}, "Si": {"Vzz_1e21_V_per_m2": -0.78, "asymmetry": 0.34}}}, "structure": {"cell": {"a": 9.372, "b": 5.799, "c": 9.975}, "sites": [["Ag", "2a", 0, 0, 0.0003], ["Ag", "2a", 0, 0, 0.5], ["Ag", "4c", 0.2502, 0, 0.1697], ["Ag", "4c", 0.2493, 0, 0.6702], ["Ag", "4d", 0, 0.2503, 0.7523], ["Ag", "4e", 0.5, 0.25, 0.0923], ["Ag", "8f", 0.2587, 0.2497, 0.9177], ["Zn", "2b", 0.5, 0, 0.8371], ["Si", "2b", 0.5, 0, 0.3393]], "relaxed_in": "r²SCAN", "starting_structure": "a guess, made by putting other elements into a known structure and scaling its cell"}, "ground_state": {"method": "r²SCAN", "program": "dft", "energy_above_hull_meV_per_atom": 62, "magnetic_order": "none"}, "notes_on_the_results": {"notes": ["In 10²¹ V/m², Vzz comes out as +0.43 (asymmetry 0.23) at Ag1, +0.43 (asymmetry 0.92) at Ag2, −0.8 (asymmetry 0.85) at Ag3, −0.52 (asymmetry 0.16) at Ag4, +0.52 (asymmetry 0.38) at Ag5 and +1.09 (asymmetry 0.90) at Ag7. That isn't given as a value, since it changes much with the k-points.", "At Zn, a coarser mesh of k-points changes the gradient by 10%.", "At Ag6 and Si, a coarser mesh of k-points may change the gradient by up to a quarter, or by 0.04 × 10²¹ V/m² where it is small.", "Where the asymmetry is near 1, Vzz's sign and axis say little."]}, "run_times": {"this_property": ["r²SCAN single point with electric field gradients, 2 runs (16 atoms): 36 s (384 k-points) and 76 s (847 k-points) on 16 vCPUs (Intel Xeon)."]}}